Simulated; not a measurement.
{"formula": "Sr2CrF8", "space_group": "C2/m", "property": "lattice thermal conductivity", "of": {"temperature_K": 300}, "method": {"name": "harmonic phonons by finite displacements in r²SCAN+U", "program": "Our DFT code for the forces and phonopy 4.13 for the interpolation, with our own scripts for the force constants and sums", "known_error": "In our tests of r²SCAN, 11 of 136 crystals with a measured structure had an imaginary mode, and in 7 crystals whose lowest mode was at 20i to 73i cm⁻¹, VASP's lay within 9 cm⁻¹ of it."}, "notes": ["Wavevectors q are in the reciprocal axes of the conventional cell.", "The remaining notes are on the crystal's structure and ground state.", "In our tests on five chlorides and bromides, the gap in r²SCAN with a U was up to 1.5 eV too narrow. We have tested no fluoride, whose gap may be several eV too narrow.", "r²SCAN+U can choose the wrong magnetic order, or give one to a crystal that really has none."], "caution": "Some of these results are doubtful; see the notes after them.", "values": {"conductivity_W_per_m_K": null}, "structure": {"cell": {"a": 9.916, "b": 7.504, "c": 4.685, "beta": 110.28}, "sites": [["Sr", "4i", 0.3366, 0, 0.6396], ["Cr", "2a", 0, 0, 0], ["F", "4i", 0.1114, 0, 0.7732], ["F", "4i", 0.4062, 0, 0.1901], ["F", "8j", 0.12, 0.171, 0.2487]], "relaxed_in": "r²SCAN+U (U = 1 eV on Cr)", "starting_structure": "a calculated one from the Alexandria database"}, "ground_state": {"method": "r²SCAN+U", "program": "our DFT code", "energy_above_hull_meV_per_atom": 17, "magnetic_order": "ferromagnetic", "kind_of_order_is_decided_in_this_method": false}, "notes_on_the_results": {"notes": ["No conductivity was calculated, since the Boltzmann equation needs every phonon to be real.", "There are imaginary modes at 6 of the 6 wavevectors that were calculated. The lowest calculated mode is 1318i cm⁻¹ at q = (1/2, 1/2, 0). It has 99% of its kinetic energy on F. F moves furthest. So the crystal, as calculated, would distort at 0 K. But the noise in the force constants is put at 5.85 eV/Å², far above the usual. With a Hubbard U that can mean that the slightest shifts rearrange the electrons, so that the forces aren't proportional to them. The size of that frequency then means little.", "With a Hubbard U, so large an imaginary mode, beside unusually noisy force constants, probably means that the electrons' calculated state is itself unstable, or nearly so, to an order of charges or orbitals that its cell or symmetry leaves out. It then doesn't show that the real crystal distorts. So none of its frequencies counts as a value.", "The remaining notes are on the crystal's structure and ground state.", "The magnetic order is undecided, since the lowest states are too close to rank with confidence.", "The gap depends on the order: in r²SCAN+U and on the same k-points, another state, with opposed spins and no net moment, has a gap that is 0.14 eV wider."]}, "run_times": {"this_property": ["Our DFT code, r²SCAN+U single point, 92 runs (spin-polarised): from 18 s (11 atoms, 192 k-points) to 12 min (22 atoms, 96 k-points) on 16 vCPUs, summing to 7.4 h.", "Our DFT code, PBEsol+U single point, 5 runs (11 atoms, spin-polarised): from 7 s (32 k-points, light settings) to 33 s (256 k-points) on 4 vCPUs (Intel Xeon), summing to 71 s.", "Our DFT code, PBEsol+U search for the lowest filling of the orbitals, 2 runs (11 atoms, 18 k-points, spin-polarised, light settings): 5 to 34 s each on 4 vCPUs (Intel Xeon).", "Our DFT code, PBEsol+U relaxation (11 atoms, 126 k-points, spin-polarised, 5 steps): 8 s on 16 vCPUs (AMD EPYC).", "Our DFT code, PBEsol+U single point with band energies, 2 runs (11 atoms, 256 k-points, spin-polarised): 15 s (bands at 24 k-points) and 16 s (bands at 233 k-points) on 16 vCPUs (Intel Xeon).", "Our DFT code, PBEsol+U DFPT permittivity and Born charges with their ground state (11 atoms, 147 k-points, further k-points of its own for the field's response, spin-polarised): 1.7 min on 16 vCPUs (Intel Xeon).", "phonopy, phonon spectrum and thermal properties from given force constants (11 atoms): 4 s on 4 vCPUs (AMD EPYC).", "phonopy, phonon density of states from given force constants (11 atoms): 3 s on 4 vCPUs (AMD EPYC).", "Together these used 120 vCPU-hours."]}}